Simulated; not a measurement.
{"formula": "Pt8Cu2Sb", "space_group": "C2/m", "property": "optical response and colour of a metal", "method": {"name": "r²SCAN", "program": "dft", "known_error": "In our tests on 21 metals, its reflectance near 633 nm missed the measured one by 4 percentage points in the median, but by 19 to 28 in copper, TiN and AuAl₂, and in an earlier test by 38 in VN."}, "notes": ["The spectrum is that of independent particles, without local fields or spin–orbit coupling. The free electrons' damping isn't calculated, but taken as 0.1 eV. The transitions between bands are smeared by 0.1 eV, and their lifetimes, which would smooth peaks and dips, are left out.", "A reflectance is a flat surface's at normal incidence, and the colour is that of its mirror reflection in daylight. They and ε are means over polarisations. The film is free-standing and has that mean ε, and the sunlight is AM1.5G. The sphere is far smaller than the wavelength, and a value for a range is a mean over photon energy.", "The lowest plasmon is taken as the first energy at which ε₁ rises through zero with an ε₂ under 2, or under 5 if that zero is sharp. The strongest peak of energy loss can lie far higher. Over 8 eV ε₁ often grazes zero, so the plasmon can be many eV wide, and another zero could have counted. Its energy hasn't been tested against measurement."], "structure": {"cell": {"a": 14.043, "b": 4.011, "c": 6.122, "beta": 104.91}, "sites": [["Pt", "4i", 0.0958, 0, 0.4559], ["Pt", "4i", 0.1824, 0, 0.919], ["Pt", "4i", 0.3536, 0, 0.7954], ["Pt", "4i", 0.4505, 0, 0.2735], ["Cu", "4i", 0.2732, 0, 0.3625], ["Sb", "2a", 0, 0, 0]], "relaxed_in": "r²SCAN", "starting_structure": "a calculated one from the Alexandria database"}, "values": {"unscreened_plasma_energy_of_free_electrons_eV": 3.21, "least_unscreened_plasma_energy_over_polarisations_eV": 3.05, "polarisation_of_plasmon_and_onset": "in the direction in which the crystal conducts best", "lowest_plasmon_eV": 23.57, "interband_onset_eV": null, "reflectance_percent": {"450 nm": 59, "550 nm": 64, "633 nm": 66, "650 nm": 67}, "permittivity_at_633_nm": {"ε1": -11, "ε2": 26}, "interband_ε2": {"0.5 eV": 120, "0.75 eV": 87, "1 eV": 63, "1.25 eV": 47, "1.5 eV": 38, "2 eV": 25, "3 eV": 13, "5 eV": 6.2}, "plasmonic_quality_−ε1/ε2_at_633_nm": 0.41, "colour_CIELAB": {"L*": 84, "a*": 0, "b*": 5, "C*": 5}, "sunlight_absorbed_by_an_opaque_piece_percent": 33, "daylight_through_a_10_nm_film_percent": 19, "width_of_hyperbolic_range_eV": 0.0, "absorption_of_a_small_sphere_in_water_um2_per_um3": {"400 to 700 nm": 15, "700 to 1350 nm": 3.3}, "mean_interband_ε2_from_800_to_2500_nm": 68}, "ground_state": {"method": "r²SCAN", "program": "dft", "energy_above_hull_meV_per_atom": 80, "magnetic_order": "none"}, "notes_on_the_results": {"notes": ["The free electrons' plasma energy is 3.21 eV (3.4 at 6° from a, 3.2 nearly perpendicular to the ab plane and 3.0 along b). The plasmon is given for light polarised in the direction in which the crystal conducts best. That polarisation's ε₁ first rises through zero at 5.42 eV, but with an ε₂ of 5.9 that is too damped to count as a plasmon. The lowest zero that is sharp, or has little loss, is the plasmon at 23.57 eV.", "For light polarised in the direction in which the crystal conducts best, the ε₂ of the transitions between bands is already over 1 at 0.3 eV, the lowest energy that is looked at, so no onset is given. A clear window, in which it stays under 1 just above the plasmon, is looked for only where the plasmon lies under 5 eV.", "The absorption of a small sphere of it in water has no strong, clear peak between 0.5 and 5 eV, but rises to 74 μm² per μm³ by 5 eV. The sphere's plasmon needs ε₁ near −3.5 and a small ε₂.", "From 0.43 eV to 0.69 eV, ε₁ is negative for one polarisation and positive for another, and that is the widest of several such stretches. But to count as hyperbolic it has to be larger in size than ε₂ in both, and no such range is 0.05 eV wide. Within that stretch it comes nearest at 0.56 eV, where ε is −35 + 123i at 29° from a and 7.4 + 103i along b."]}, "run_times": {"this_property": ["r²SCAN single point with independent-particle optics (11 atoms, 392 k-points, 196-point k-mesh for the optics, 191 bands, k·p interpolation between the k-points): 37 s on 16 vCPUs (AMD EPYC)."]}}